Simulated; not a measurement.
{"formula": "Ta4AlC3", "space_group": "P6_3/mmc", "property": "the optical frequencies, with the atoms that move in each", "method": {"name": "lattice dynamics at Γ, starting from the crystal as relaxed in HSE06", "program": "our DFT code", "run_in": "HSE06", "as_run": ["Our DFT code calculated the vibrations at Γ from displacements in HSE06, for the relaxed crystal. No second code here has checked a metal's vibrations in a hybrid."], "in_general": "The harmonic frequencies at the zone centre of the primitive cell are calculated in the ground state's own method and magnetic order, for a metal or an insulator. They leave out the longitudinal shift, anharmonicity and the rest of the zone, so they can't show that a crystal is stable. Against 15 or more crystals' measurements, r²SCAN's and HSE06's highest frequency was typically 2 or 3% off, more if soft. Our DFT code gives the force constants, or VASP the forces on displaced atoms, from which our own scripts take them. The scripts impose the crystal's symmetry and the acoustic sum rule, and find the modes.", "caveats": ["Two forms have this group. This is β, with some Ta in trigonal prisms of C, and α is calculated apart."]}, "notes": ["Our DFT code calculated the vibrations at Γ from displacements in HSE06, for the relaxed crystal. No second code here has checked a metal's vibrations in a hybrid."], "values": {"lowest_optical_vibration_at_Γ_in_cm⁻¹": 42, "highest_vibration_at_Γ_without_the_longitudinal_shift_in_cm⁻¹": 732}, "structure": {"cell": {"a": 3.081, "c": 24.566}, "sites": [["Ta", "4f", "1/3", "2/3", 0.0546], ["Ta", "4f", "1/3", "2/3", 0.6592], ["Al", "2c", "1/3", "2/3", 0.25], ["C", "2a", 0, 0, 0], ["C", "4e", 0, 0, 0.1101]], "relaxed_in": "HSE06", "starting_structure": "a calculated one from the Materials Project"}, "notes_on_the_results": {"notes": ["Optical vibrations at Γ in cm⁻¹, each with the element that has the largest share of its kinetic energy: 42 (×2, 95% Ta), 47 (×2, 92% Ta), 64 (95% Ta), 73 (×2, 97% Ta), 98 (×2, 95% Ta), 100 (92% Ta), 108 (×2, 99% Ta), 131 (×2, 98% Ta), 132 (98% Ta), 134 (×2, 100% Ta), 169 (96% Ta), 186 (99% Ta), 189 (×2, 93% Al), 189 (×2, 93% Al), 208 (99% Ta), 215 (100% Ta), 347 (93% Al), 349 (93% Al), 565 (95% C), 572 (95% C), 578 (×2, 96% C), 579 (×2, 96% C), 642 (×2, 98% C), 642 (×2, 98% C), 654 (×2, 97% C), 655 (×2, 97% C), 669 (98% C), 670 (97% C), 730 (99% C), 732 (99% C).", "Each element's frequency in cm⁻¹, if one of its atoms moved in every primitive cell, all in step, with the other atoms held, as a root mean square over sites and directions: Ta 149, Al 246 and C 629. That leaves out the forces between an atom and its own copies, the nearest 3.1 Å away, so an atom that moved alone could be far faster. The root mean square of all the frequencies at Γ, with the three acoustic ones as zero, is 409 cm⁻¹."]}, "run_times": {"this_calculation": ["Our DFT code, HSE06 finite-difference Γ-point phonons with their ground state (16 atoms, 512 k-points): 58 min on 32 vCPUs (AMD EPYC)."]}}